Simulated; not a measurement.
{"formula": "GeN2", "space_group": "Pa-3", "property": "point defect", "of": {"defect": "interstitial H"}, "method": {"name": "r²SCAN supercell at one k-point, searched from several starting structures in PBEsol, corrected for its size, and set against HSE06's band edges", "program": "VASP 6.6.1, with our DFT code for the band edges and the permittivity, and pydefect 0.10.1 for the correction"}, "notes": ["Charges from +1 to −1 were calculated, in a supercell of 108 atoms whose images lie 10.5 Å apart. There, at one mean-value k-point, away from Γ, VASP relaxed ten defect structures with PBEsol, and then, with r²SCAN, the best at each charge that the defect held. A relaxation stops, often at its first step in the second functional, once it is predicted to gain under 4 meV more in the first or 8 meV in the second, and that gain is counted. One that runs out of steps may have up to 50 meV left. The size correction (after Kumagai and Oba) uses a static permittivity of 14.8.", "H₂ is taken as no richer than at 1000 K and 1 bar, and all else is at 0 K.", "The remaining notes are on the crystal's structure and ground state.", "The gap in r²SCAN is typically 20 to 30% too narrow, by our tests."], "caution": "Some of these results are doubtful; see the notes after them.", "values": {"host_band_gap_eV": 3.86, "stable_charges": [1, -1], "transition_levels": [{"charges": "+1/-1", "above_valence_band_eV": 1.44, "below_conduction_band_eV": 2.42}], "formation_energy_with_fermi_level_at_valence_band_top_eV": {"+1": 2.01, "0": 3.84, "-1": 4.89}, "formation_energy_with_fermi_level_in_mid_gap_eV": 2.96, "growth_for_these_energies": {"favours_the_defect": "most", "chemical_potentials_from_elements_at_0_K_eV": {"H": -0.71}, "in_equilibrium_with": ["H₂ gas at 1000 K and 1 bar"]}}, "structure": {"cell": {"a": 4.678}, "sites": [["Ge", "4a", 0, 0, 0], ["N", "8c", 0.4103, 0.4103, 0.4103]], "relaxed_in": "r²SCAN", "starting_structure": "a calculated one from the Open Quantum Materials Database"}, "ground_state": {"method": "r²SCAN", "program": "our DFT code", "energy_above_hull_meV_per_atom": 325, "magnetic_order": "none"}, "notes_on_the_results": {"notes": ["Aligned by the mean electrostatic potential, HSE06's valence-band top lies 0.52 eV below r²SCAN's, and its conduction-band bottom 0.35 eV above r²SCAN's, whose gap is 2.99 eV with the supercell's settings. Unless it is said below, a deep level stays put while those edges move, so its depth changes by that edge's shift.", "The level (+1/−1) takes more than one electron at once (negative U), and there the charge 0 lies 0.39 eV higher.", "At a charge of +1, it has 1 N at 1.04 Å. At a charge of −1, it has 1 N at 1.01 Å.", "At a charge of +1 the defect can capture an electron from the conduction-band bottom, which frees 2.03 eV. Its luminescence isn't settled, since with the atoms held the charge of 0 didn't stay on the defect, so these numbers are only for information. The atoms then rearrange, by 5.8 amu^½ Å in mass-weighted distance, and give 1.64 eV to phonons, so the emission peaks at 0.39 eV. Of that relaxation, 0.11 eV is the correction for the cell's size, mostly for the ions' polarisation beyond it. The motion and its forces are only those within the cell. An atom moves by 1.5 Å or more, so that distance is too long if a like site lies nearer. By the forces that set off that motion, the phonons' mean energy is 14 meV, and so the Huang–Rhys factor is 114. That makes the band 0.36 eV wide at half its height in the cold, and 0.70 eV at 300 K. The two states' parabolas cross 0.02 eV up, which is the classical barrier to capture without light. Any error in HSE06's gap passes into these energies. This capture is at the level (+1/0), 1.83 eV above the valence-band top and 2.03 eV below the conduction-band bottom. That isn't among the levels above, since the state at a charge of 0 misses being stable by 0.39 eV where it comes nearest. In that state, with one unpaired electron and 67% of the atoms' spin on one N, it has 1 N at 1.03 Å.", "H is bonded at −1 as it is at +1, so it isn't a hydride there, and the two electrons are on the host.", "Only the nearest neighbours are listed, so longer bonds may be left out. HSE06 often makes so wide a gap too narrow, by a few tenths of an eV or, in the widest, by over 2 eV, so levels may lie further from one edge or both than is given, and one just inside the true gap may be missed. The edges' error also passes into the formation energies of charged states, and of those with a shallow or localised carrier."], "on_the_method": {"known_error": "This sort of defect wasn't checked systematically, but donors' levels deeper than 0.1 eV were 0.4 eV from measured ones on average, and anion vacancies' 0.6 eV; formation energies were 0.5 eV off for Schottky and Frenkel pairs, nearly all in halides, and a like calculation of neutral oxygen vacancies was 0.8 eV off."}}, "run_times": {"this_property": ["Our DFT code, r²SCAN single point (12 atoms, 5×5×5 k-mesh): 8 s on 4 vCPUs (Intel Xeon).", "Our DFT code, HSE06 single point with band energies, 2 runs (12 atoms, 5×5×5 k-mesh): 10 s (bands at 1 k-point) and 20 s (bands at 2 k-points) on 16 vCPUs (Intel Xeon).", "Our DFT code, r²SCAN single point with band energies (12 atoms, 250 k-points, bands at 4 k-points): 6 s on 4 vCPUs (Intel Xeon 6975P-C).", "Our DFT code, r²SCAN DFPT Γ-point phonons, permittivity and Born charges with their ground state (12 atoms, 5×5×5 k-mesh, further k-points of its own for the field's response): 16 s on 16 vCPUs (AMD EPYC).", "pydefect, finite-size charge corrections, 21 runs: 2 to 4 s each on 4 vCPUs, summing to 54 s.", "Its runs, timed or not, include those on the perfect crystal, and any on an element, but not those behind its hull of competing phases."]}}